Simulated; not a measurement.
{"formula": "Sr2CoMoO6", "space_group": "P-1", "property": "quasiparticle band gap", "method": {"name": "G₀W₀ from r²SCAN, without phonons or spin–orbit coupling, but for the values that name the coupling", "program": "VASP 6.6.1", "known_error": "In our tests on 16 magnetic insulators of 3d metals, G₀W₀ from r²SCAN missed the measured gap, mostly an optical one, by 0.35 eV on average and by 1.1 at worst, and was usually too narrow."}, "notes": ["The d orbitals of Co are filled as in the ground state, but neither r²SCAN nor G₀W₀ has a U.", "Whether the gap is direct is judged in the zone of the magnetic cell, which is twice as large as the crystal's primitive cell and folds its bands.", "VASP gives the quasiparticle levels, in the ground state's magnetic order, and our own scripts extrapolate them in k-points and basis and interpolate them between k-points.", "The remaining notes are on the crystal's structure and ground state.", "r²SCAN+U can choose the wrong magnetic order, or give one to a crystal that really has none.", "With a U, an order of the d orbitals can distort a crystal far more than it really does."], "caution": "Some of these results are doubtful; see the notes after them.", "structure": {"cell": {"a": 5.573, "b": 5.582, "c": 5.591, "alpha": 119.51, "beta": 119.88, "gamma": 90.26}, "sites": [["Sr", "2i", 0.2522, 0.747, 0.4996], ["Co", "1a", 0, 0, 0], ["Mo", "1e", 0.5, 0.5, 0], ["O", "2i", 0.2219, 0.7017, 0.9925], ["O", "2i", 0.2752, 0.2067, 0.9616], ["O", "2i", 0.2832, 0.2809, 0.5206]], "relaxed_in": "r²SCAN+U (U = 2.3 eV on Co and 2.7 eV on Mo)", "starting_structure": "a calculated one from the Materials Project"}, "values": {"band_gap_eV": 1.22, "gap_type": "indirect", "least_direct_gap_eV": 1.51, "numerical_error_eV": 0.18, "band_gap_with_spin_orbit_eV": 1.21, "band_gap_in_r²SCAN_eV": 0.75, "quasiparticle_weight_at_valence_top": 0.59, "quasiparticle_weight_at_conduction_bottom": 0.67}, "ground_state": {"method": "r²SCAN+U", "program": "our DFT code", "energy_above_hull_meV_per_atom": 0, "band_gap_eV": 1.88, "magnetic_order": "antiferromagnetic"}, "notes_on_the_results": {"notes": ["In r²SCAN+U the valence-band top lies elsewhere.", "By their charge within the atoms' spheres, the states at the top are 76% Co d and 15% O p, and those at the bottom 42% Co d and 29% Mo d. In these runs r²SCAN's own gap is 0.75 eV. The electrons' permittivity ε∞, in the RPA on r²SCAN's orbitals, is 6.2 on the finest mesh. The quasiparticles' weights Z are 0.59 at the top and 0.67 at the bottom.", "Convergence: meshes of 4 and 8 k-points, with the screening and the empty bands cut off at 100 eV, put the two edge states 1.48 eV apart. Extrapolating the mesh changes that by −0.03 eV, and extrapolating the basis by −0.24 eV. These steps are numerical, and only their sum is G₀W₀'s gap. The basis's effect was found on a coarse mesh, in the chemical cell with parallel spins, with cutoffs of up to 400 eV, and carried to these states by a fit on their orbitals. The gap's numerical error is about ±0.18 eV, mostly from the basis.", "With spin–orbit coupling and the spins along c, the gap is 1.21 eV. The shifts are those of like states in self-consistent r²SCAN+U, at the edges' k-points and others near them in energy. That run has a U of 4 eV, starts from the collinear filling of the d orbitals, and tries no other.", "With a weight Z as low as 0.59 the one-step correction is unreliable, which the numerical error doesn't cover.", "The remaining notes are on the crystal's structure and ground state.", "The crystal's relaxation began in space group I4/m with 10 atoms in the primitive cell, and didn't keep that symmetry."]}, "run_times": {"this_property": ["Our DFT code, r²SCAN+U single point with band energies (20 atoms, 196 k-points, bands at 1 k-point, spin-polarised): 30 s on 16 vCPUs (Intel Xeon)."]}}